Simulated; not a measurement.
{"formula": "La2Ir4GaGe3", "space_group": "P-4m2", "property": "optical response and colour of a metal", "method": {"name": "r²SCAN", "program": "dft", "known_error": "In our tests on 21 metals, its reflectance near 633 nm missed the measured one by 4 percentage points in the median, but by 19 to 28 in copper, TiN and AuAl₂, and in an earlier test by 38 in VN."}, "notes": ["The spectrum is that of independent particles, without local fields or spin–orbit coupling. The free electrons' damping isn't calculated, but taken as 0.1 eV. The transitions between bands are smeared by 0.1 eV, and their lifetimes, which would smooth peaks and dips, are left out.", "A reflectance is a flat surface's at normal incidence, and the colour is that of its mirror reflection in daylight. They and ε are means over polarisations. The film is free-standing and has that mean ε, and the sunlight is AM1.5G. The sphere is far smaller than the wavelength, and a value for a range is a mean over photon energy.", "r²SCAN misplaces the f levels of La, so the transitions from or to them are unreliable.", "The lowest plasmon is taken as the first energy at which ε₁ rises through zero with an ε₂ under 2, or under 5 if that zero is sharp. The strongest peak of energy loss can lie far higher. Over 8 eV ε₁ often grazes zero, so the plasmon can be many eV wide, and another zero could have counted. Its energy hasn't been tested against measurement."], "structure": {"cell": {"a": 4.263, "c": 10.288}, "sites": [["La", "2g", 0, 0.5, 0.2539], ["Ir", "1a", 0, 0, 0], ["Ir", "1b", 0.5, 0.5, 0], ["Ir", "2g", 0, 0.5, 0.6311], ["Ga", "1c", 0.5, 0.5, 0.5], ["Ge", "1d", 0, 0, 0.5], ["Ge", "2g", 0, 0.5, 0.8715]], "relaxed_in": "r²SCAN", "starting_structure": "a calculated one from the Alexandria database"}, "values": {"unscreened_plasma_energy_of_free_electrons_eV": 3.73, "least_unscreened_plasma_energy_over_polarisations_eV": 2.51, "polarisation_of_plasmon_and_onset": "across c", "lowest_plasmon_eV": 15.91, "interband_onset_eV": null, "reflectance_percent": {"450 nm": 44, "550 nm": 49, "633 nm": 50, "650 nm": 50}, "permittivity_at_633_nm": {"ε1": 2.4, "ε2": 16}, "interband_ε2": {"0.5 eV": 36, "0.75 eV": 37, "1 eV": 34, "1.25 eV": 27, "1.5 eV": 24, "2 eV": 17, "3 eV": 14, "5 eV": 9.7}, "colour_CIELAB": {"L*": 75, "a*": -1, "b*": 4, "C*": 4}, "sunlight_absorbed_by_an_opaque_piece_percent": 45, "daylight_through_a_10_nm_film_percent": 27, "width_of_hyperbolic_range_eV": 0.0, "absorption_of_a_small_sphere_in_water_um2_per_um3": {"400 to 700 nm": 16, "700 to 1350 nm": 5.5}, "mean_interband_ε2_from_800_to_2500_nm": 31}, "ground_state": {"method": "r²SCAN", "program": "dft", "energy_above_hull_meV_per_atom": 0, "magnetic_order": "none"}, "notes_on_the_results": {"notes": ["The free electrons' plasma energy is 3.73 eV (4.2 across c and 2.5 along c). The plasmon is given for light polarised across c, where the crystal conducts best. That polarisation's ε₁ first rises through zero at 1.06 eV, but with an ε₂ of 18 that is too damped to count as a plasmon. The lowest zero that is sharp, or has little loss, is the plasmon at 15.91 eV.", "Up to 8 eV, the mean ε₂ of the transitions between bands has a local peak of 40 at 0.8 eV. For light polarised across c, the ε₂ of the transitions between bands is already over 1 at 0.3 eV, the lowest energy that is looked at, so no onset is given. A clear window, in which it stays under 1 just above the plasmon, is looked for only where the plasmon lies under 5 eV.", "At 633 nm, by axis, ε is 5.3 + 19i across c and −3.3 + 12i along c. Depending on the polarisation, it reflects 49% across c and 52% along c, a contrast of 3 points.", "The absorption of a small sphere of it in water has no strong, clear peak between 0.5 and 5 eV, but rises to 42 μm² per μm³ by 5 eV. The sphere's plasmon needs ε₁ near −3.5 and a small ε₂.", "From 6.23 eV to 7.75 eV, ε₁ is negative for one polarisation and positive for another, and that is the widest of several such stretches. But to count as hyperbolic it has to be larger in size than ε₂ in both, and no such range is 0.05 eV wide. Within that stretch it comes nearest at 7.43 eV, where ε is 1.0 + 7.1i across c and −0.99 + 6.7i along c."]}, "run_times": {"this_property": ["r²SCAN single point with independent-particle optics (10 atoms, 294 k-points, 147-point k-mesh for the optics, 175 bands, k·p interpolation between the k-points): 2.0 min on 4 vCPUs (AMD EPYC)."]}}